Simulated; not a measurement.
{"formula": "CaMg2CrN4", "space_group": "Pmn2_1", "property": "refractive index and optical absorption", "method": {"name": "r²SCAN by independent particles, moved to HSE06's gap, without excitons, local fields, phonons or spin–orbit coupling", "program": "dft", "known_error": "In our tests on 54 crystals with direct gaps over 1.2 eV, it missed the refractive index measured below the gap by 3% on average, while Abbe numbers were about a quarter too high, and absorption near the edge was often only half the measured."}, "notes": ["The onsets share the error of HSE06's gap. In our tests on eight compounds of Cr, Fe, Co or Ni without moments, HSE06's gap was always wider than the measured one, by 0.5 to 2.3 eV, about as much as it lay above plain r²SCAN's.", "Coordinates of k are in the reciprocal axes of the conventional cell.", "The remaining notes are on the crystal's structure and ground state.", "The gap in r²SCAN is typically 20 to 30% too narrow, by our tests."], "structure": {"cell": {"a": 7.018, "b": 5.681, "c": 5.235}, "sites": [["Ca", "2a", 0, 0.1529, 0], ["Mg", "4b", 0.2442, 0.3312, 0.4818], ["Cr", "2a", 0, 0.8096, 0.4691], ["N", "2a", 0, 0.1183, 0.5249], ["N", "2a", 0, 0.7686, 0.1426], ["N", "4b", 0.202, 0.6775, 0.5906]], "relaxed_in": "r²SCAN", "starting_structure": "a calculated one from the Alexandria database"}, "values": {"refractive_index_at_long_wavelengths": 2.41, "electronic_permittivity": 5.8, "refractive_index_at_589_nm": 2.6, "refractive_index_at_589_nm_by_polarisation": {"along a": 2.63, "along b": 2.59, "along c": 2.59}, "birefringence_at_long_wavelengths": 0.026, "birefringence_at_589_nm": 0.036, "abbe_number": 7.8, "onset_of_direct_absorption_at_1_per_μm_eV": 3.04, "onset_above_band_gap_eV": 0.17, "onset_of_direct_absorption_at_10_per_μm_eV": 3.07, "direct_absorption_at_589_nm_per_μm": 0, "efficiency_of_an_ideal_solar_cell_0.5_μm_thick_by_direct_absorption_percent": 3.9}, "ground_state": {"method": "r²SCAN", "program": "dft", "energy_above_hull_meV_per_atom": 24, "magnetic_order": "none"}, "notes_on_the_results": {"notes": ["Every transition is moved up by 0.88 eV, which makes the least direct gap 3.04 eV, as in HSE06. The band gap in HSE06 is 2.87 eV, and without phonons nothing is absorbed between the two.", "The transition across r²SCAN's least direct gap, at the zone-boundary point k = (0.5, 0.5, 0.5), is weak: its Kane energy 2|p|²/m is 0.55 eV, as a mean over polarisations (0.18 along a, 0.74 along b and 0.73 along c). Several states lie at each end, and the Kane energy is summed over those at one end. The first transition at that point whose mean Kane energy is 1 eV or more lies 1.65 eV higher. But absorption is strong just above that gap, so the transition across the least direct gap doesn't describe the edge.", "Up to 10 eV, the mean ε₂, smoothed, has peaks of 6.5 at 3.4 eV, 8.1 at 6.6 eV and 7.3 at 7.4 eV.", "Sunlight (AM1.5G) offers 2.6 mA/cm² above the band gap of 2.87 eV, of which a film 500 nm thick on a mirror, with no reflection at its front, absorbs 1.7 by direct transitions. With only the radiative loss of a perfect absorber with that gap, a film's efficiency would be 3.9%."]}, "run_times": {"this_property": ["HSE06 single point with band energies (16 atoms, 54 k-points, bands at 8 k-points): 33 s on 16 vCPUs (AMD EPYC).", "r²SCAN single point with independent-particle optics, 2 runs (16 atoms, 72 k-points): 30 s (1 k-point for the optics, 43 empty bands) and 4.0 min (67 empty bands) on 4 vCPUs (AMD EPYC).", "Together these used 27 vCPU-minutes."]}}